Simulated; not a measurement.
{"material": "amorphous Si₅₆Zr₂₃B₂₁ oxynitride with 40% N", "nominal_atomic_percent": {"B": 8.14, "N": 24.49, "O": 36.74, "Si": 21.71, "Zr": 8.92}, "how_its_cells_were_made": "The learned potential PET-MAD-S 1.6 cooled 6 melts of about 98 atoms (starting temperature 4100 to 4400 K) at 110 to 120 K/ps, with its pressure corrected to DFT's, to 45% of their starting temperature, and then to 300 K in a few ps. VASP, in r²SCAN+rVV10 without spin, then relaxed each glass's atoms and volume at 0 K. Springs kept the hot anions from pairing. So fast a quench leaves more disorder than a real glass has, and the composition may really crystallise or unmix.", "cell": "Number 2 of 6. One cell's values scatter about the glass's.", "atoms_in_the_cell": {"B": 8, "N": 24, "O": 36, "Si": 21, "Zr": 9}, "structure": {"method": "A learned potential's quench, last relaxed in r²SCAN+rVV10 by our DFT code.", "cubic_cell_side_angstrom": 10.497, "positions_angstrom": {"B": [[6.17, 8.57, 9.75], [0.4, 7.8, 0.95], [8.03, 9.04, 2.3], [2.14, 4.89, 4.03], [1.36, 3.72, 9.77], [8.85, 0.0, 8.53], [7.34, 9.8, 0.71], [5.97, 10.16, 4.92]], "N": [[6.32, 9.97, 10.21], [7.75, 0.02, 1.91], [6.27, 2.12, 0.63], [0.78, 6.88, 5.29], [9.54, 0.8, 9.58], [2.35, 5.63, 2.77], [10.42, 3.9, 9.73], [6.79, 7.85, 8.7], [9.38, 2.5, 4.54], [6.25, 8.81, 5.29], [1.38, 0.26, 8.53], [4.69, 0.1, 4.46], [0.95, 4.27, 4.53], [9.5, 6.72, 8.84], [1.48, 8.09, 7.87], [0.36, 8.82, 10.42], [7.89, 2.95, 9.0], [2.3, 4.17, 0.24], [8.08, 8.08, 3.34], [8.43, 7.32, 6.27], [9.36, 9.14, 8.15], [7.63, 2.66, 6.29], [10.22, 2.35, 7.48], [0.35, 6.31, 0.59]], "O": [[6.19, 4.94, 1.99], [7.32, 5.27, 7.51], [8.43, 2.86, 1.18], [3.48, 9.85, 7.09], [5.46, 6.68, 3.77], [5.5, 2.07, 8.02], [5.23, 6.52, 6.47], [1.99, 2.86, 8.82], [0.64, 8.09, 2.25], [3.26, 5.02, 4.86], [9.31, 4.84, 2.94], [7.4, 5.3, 4.73], [1.45, 5.11, 7.13], [2.93, 6.82, 0.62], [1.28, 0.83, 0.7], [4.77, 0.24, 1.7], [2.62, 0.76, 3.22], [3.88, 1.44, 10.18], [4.08, 4.68, 7.82], [3.44, 8.78, 2.76], [6.99, 2.38, 3.31], [7.04, 0.51, 4.97], [2.23, 1.89, 6.42], [3.84, 6.98, 8.63], [5.29, 7.74, 0.01], [3.87, 3.17, 2.59], [3.2, 9.19, 9.74], [1.46, 9.47, 4.95], [8.14, 5.12, 0.13], [5.8, 4.35, 9.84], [3.52, 7.73, 5.25], [9.49, 4.73, 6.23], [7.92, 8.53, 0.96], [9.1, 9.61, 5.3], [0.65, 2.93, 2.35], [7.76, 0.49, 7.87]], "Si": [[9.32, 2.96, 6.2], [5.15, 7.48, 5.15], [5.27, 0.81, 0.28], [7.68, 1.96, 4.71], [7.1, 2.02, 7.81], [8.03, 5.65, 6.14], [7.94, 8.53, 5.0], [7.42, 1.75, 1.85], [1.32, 1.79, 7.73], [0.55, 5.3, 5.82], [10.23, 3.61, 3.48], [3.73, 7.71, 10.08], [3.95, 10.29, 2.96], [7.26, 3.54, 0.04], [8.3, 7.73, 8.01], [9.67, 5.47, 10.08], [2.47, 9.48, 8.28], [1.88, 5.62, 1.08], [9.5, 2.53, 9.12], [0.51, 0.04, 10.08], [0.09, 8.06, 8.93]], "Zr": [[7.66, 5.95, 2.83], [4.5, 4.93, 3.04], [5.75, 5.95, 8.47], [0.1, 8.62, 6.14], [4.24, 3.19, 9.11], [2.91, 0.32, 5.43], [2.33, 2.19, 1.7], [1.99, 7.78, 3.65], [3.02, 6.31, 6.83]]}}, "density": {"method": "The volume that VASP's r²SCAN+rVV10 gave after the learned potential's quench.", "known_error": "It was 4% from the measured density (root mean square) in 45 oxide glasses and dense films.", "g_per_cm3": 3.46}, "thermal_conductivity": {"method": "Calculated by the harmonic theory of Allen and Feldman, in r²SCAN+rVV10 without spin, by our plane-wave PAW DFT code. That relaxed the cell's atoms again at its volume, to 0.003 eV/Å, and found its force constants by perturbation theory, at 500 eV and Γ. They were interpolated to 4×4×4 wavevectors, with the long-ranged forces of the Born charges. A mode's diffusivity sums its couplings to the others by the heat flux, and we gave that sum's delta function a Gaussian's standard deviation of 1.7 meV, which is four spacings of the lower half of the modes. The modes have Bose–Einstein statistics, and the structure is frozen at every temperature. Anharmonicity, the long free paths of sound waves, any electrons' heat and a film's interfaces are left out.", "known_error": "It usually reads low, and it failed its check on films. For about 55 bulk oxide glasses at room temperature, it gave a median 0.8 of the measured value, and 0.65 to 1.1 for eight in ten. About a quarter of those were measured as diffusivities, which we multiplied by our own heat capacities. For 19 oxide and nitride films the median was 0.8 too, but that range was 0.5 to 1.6, and it predicted the changes between one laboratory's films no better than assuming none. In–Zn and In–Ga–Zn oxides read 0.45 to 0.75, and no oxide of Hf or Zr could be checked. Other temperatures are nearly unchecked, and the cold values can be much lower still, as Si₃N₄'s was at 100 K.", "at_300_k_w_per_m_k": 0.84, "along_x_y_and_z_at_300_k_w_per_m_k": [0.829, 0.889, 0.801], "by_temperature_w_per_m_k": {"100 K": 0.373, "150 K": 0.542, "200 K": 0.67, "250 K": 0.766, "300 K": 0.84, "400 K": 0.94, "500 K": 1.0, "600 K": 1.04}}, "dielectric_response": {"method": "Perturbation theory in r²SCAN+rVV10 by our DFT code, on a shifted 2×2×2 mesh, with the ions' part from the harmonic modes at Γ. One soft mode can dominate that part in a cell.", "known_error": "These weren't themselves checked against measurements. In 356 oxide cells both constants were a median 2% above those of a method in VASP, whose static constant erred by about 25% against measured oxides. That one was 1.6 to 1.8 times too high for five of nine films with much La or Zr, and only 0.4 to 0.6 of the four highest measured constants, those of Nb₂O₅, SrTa₂O₆, LaLuO₃ and a bismuth borate.", "electronic_dielectric_constant": 3.64, "static_dielectric_constant": 10.3, "mean_born_charges_e": {"B": 2.16, "N": -2.31, "O": -2.11, "Si": 3.39, "Zr": 4.76}}, "run_times": ["r²SCAN+rVV10 relaxation, perturbation theory with a field and Allen–Feldman sums in our DFT code (98 atoms): 363 s on 16 vCPUs (AMD EPYC)."]}